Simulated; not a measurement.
{"formula": "Sc4Mg3Al", "space_group": "P4/mmm", "property": "magnetic moments under pressure", "method": {"name": "r²SCAN, from cells of slightly less and more volume with the shape and atoms relaxed, at 0 K", "program": "dft", "known_error": "In our tests of r²SCAN on three strongly magnetic metals, the net moment's fall with pressure was within 12% of the measured one in two of them, but three times too small in YFe₂, and in 29 crystals whose d ln m/d ln V was 1 or more, another meta-GGA found no magnetic order in half, and typically differed by a factor of two in the rest."}, "caution": "The crystal's structure or ground state is in some doubt; see the notes after the results.", "values": {"log_moment_slope_with_log_volume": 0.83, "hydrostatic_bulk_modulus_GPa": 57.0}, "structure": {"cell": {"a": 3.491, "c": 14.564}, "sites": [["Sc", "2g", 0, 0, 0.1315], ["Sc", "2g", 0, 0, 0.3872], ["Mg", "1c", 0.5, 0.5, 0], ["Mg", "2h", 0.5, 0.5, 0.2585], ["Al", "1d", 0.5, 0.5, 0.5]], "relaxed_in": "r²SCAN", "starting_structure": "a calculated one from the Alexandria database"}, "ground_state": {"method": "r²SCAN", "program": "dft", "energy_above_hull_meV_per_atom": 15, "magnetic_order": "ferromagnetic", "kind_of_order_is_decided_in_this_method": false}, "notes_on_the_results": {"notes": ["With 2% less and more volume (steps of 0.02 in ln V), and the shape and atoms relaxed, in the same magnetic order, the pressure changes by +1.18 and −1.10 GPa, which is a bulk modulus of 57.0 GPa. Each 1% of volume changes a by 0.30% and c by 0.41%.", "The integral of the spin density's size, which is 0.11 μB per atom, changes by −1.44% when squeezed and by +1.88% when stretched, so d ln m/d ln V is 0.83. The net moment changes by −0.007 and +0.012 μB per formula unit.", "The remaining notes are on the crystal's structure and ground state.", "Another structure of this formula, one built by analogy with a form of Sc₄Cu₃Al, in space group P4/mmm too but with its atoms arranged differently, lies 9 meV per atom below the crystal.", "The magnetic order is undecided, since the lowest states are too close to rank with confidence. DFT often gives a metal weak moments that the real one lacks, so this one's may not be real."]}, "run_times": {"this_property": ["r²SCAN relaxation in a fixed cell, 7 runs (8 atoms, 484 k-points, spin-polarised): from 8 s (2 steps) to 28 s (4 steps) on 16 vCPUs (AMD EPYC), summing to 1.8 min."]}}